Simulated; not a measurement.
{"formula": "RhIn", "space_group": "Pm-3m", "property": "phonon spectrum", "method": {"name": "harmonic phonons by finite displacements in r²SCAN", "program": "The DFT code for the forces and phonopy 4.13 for the interpolation, with our own scripts for the force constants and sums", "known_error": "In our tests on crystals that r²SCAN makes metals without moments, the entropy at 298 K was typically 2% from the measured one and at worst 13% too low (13 crystals), the highest optical frequency at Γ, without any longitudinal shift, typically 4% and at worst 14% (14), and the zone's boundary wasn't tested."}, "notes": ["The force constants are from frozen waves at 6 distinct wavevectors, on a superlattice that is at least 11 Å across.", "The electrons are smeared by 0.15 eV, which weakens any anomaly that comes from the Fermi surface.", "The sums over the modes are given whether or not the crystal survives to each temperature, and leave out anharmonicity, thermal expansion and the electrons' part.", "The k-points can move a metal's low modes far: in our tests a denser mesh raised one by half in one metal, and made a large imaginary one real in another.", "An instability that the Fermi surface causes between the calculated wavevectors could be missed, as could a weak one to a uniform strain.", "The Debye temperature is that of a Debye spectrum with the same mean frequency, and can lie far from the usual one, which rests on the sound waves.", "The dispersion's lines are in the reciprocal axes of the conventional cell, and run from Γ up to the wave that doubles the primitive cell. A point with * is interpolated, which is least sure for the lowest branches, and can make a real mode imaginary."], "values": {"has_imaginary_modes": false, "highest_frequency_cm-1": 208, "optical_frequencies_at_gamma_cm-1": [175, 175, 175], "frequencies_at_zone_boundary_cm-1": {"M": [91, 91, 117, 125, 208, 208], "X": [115, 115, 125, 125, 168, 187], "R": [131, 131, 131, 167, 167, 167]}, "dispersion_cm-1": {"(ζ, 0, 0)": {"ζ = 0": [0, 0, 0, 175, 175, 175], "ζ = 1/8*": [35, 35, 56, 171, 171, 178], "ζ = 1/4*": [67, 67, 107, 159, 159, 185], "ζ = 3/8*": [95, 95, 142, 142, 148, 190], "ζ = 1/2": [115, 115, 125, 125, 168, 187]}, "(ζ, ζ, 0)": {"ζ = 0": [0, 0, 0, 175, 175, 175], "ζ = 1/8*": [38, 49, 83, 167, 169, 179], "ζ = 1/4": [68, 87, 139, 148, 160, 190], "ζ = 3/8*": [86, 112, 113, 129, 194, 202], "ζ = 1/2": [91, 91, 117, 125, 208, 208]}, "(ζ, ζ, ζ)": {"ζ = 0": [0, 0, 0, 175, 175, 175], "ζ = 1/8*": [51, 51, 100, 162, 175, 175], "ζ = 1/4*": [91, 91, 126, 167, 174, 174], "ζ = 3/8*": [111, 119, 119, 171, 171, 182], "ζ = 1/2": [131, 131, 131, 167, 167, 167]}}, "density_of_states": {"bin_width_cm-1": 20, "percent_of_modes": [0, 1, 2, 4, 12, 22, 15, 10, 11, 21, 2]}, "mean_frequency_cm-1": 137, "mean_frequency_by_element_cm-1": {"Rh": 131, "In": 143}, "debye_temperature_of_the_mean_frequency_K": 263, "widest_gap_cm-1": 0, "zero_point_energy_meV_per_atom": 25.5, "vibrational_free_energy_meV_per_atom": {"50 K": 25, "100 K": 21, "200 K": -1, "298 K": -34, "600 K": -180, "1000 K": -432}, "vibrational_entropy_J_per_K_mol_atoms": {"50 K": 3.7, "100 K": 13.1, "200 K": 27.6, "298 K": 37.0, "600 K": 54.1, "1000 K": 66.8}, "isochoric_heat_capacity_J_per_K_mol_atoms": {"50 K": 8.7, "100 K": 18.1, "200 K": 22.9, "298 K": 24.0, "600 K": 24.7, "1000 K": 24.9}, "isochoric_specific_heat_at_298_K_J_per_g_K": 0.22, "mean_on_site_force_constant_N_per_m": {"Rh": 113, "In": 149}, "rms_displacement_along_one_axis_at_298_K_Å": {"Rh": 0.077, "In": 0.07}, "rms_displacement_along_one_axis_at_0_K_Å": {"Rh": 0.037, "In": 0.034}}, "structure": {"cell": {"a": 3.204}, "sites": [["Rh", "1a", 0, 0, 0], ["In", "1b", 0.5, 0.5, 0.5]], "relaxed_in": "r²SCAN", "starting_structure": "a measured one from the Crystallography Open Database"}, "ground_state": {"method": "r²SCAN", "program": "dft", "energy_above_hull_meV_per_atom": 0, "magnetic_order": "none"}, "notes_on_the_results": {"notes": ["The zone's boundary is listed only where a wave doubles the cell. The softest mode there has 53% of its kinetic energy on Rh and 47% on In. Rh moves furthest.", "The spectrum has no gap wider than 6 cm⁻¹."]}, "run_times": {"this_property": ["r²SCAN single point (2 atoms, 6,912 k-points): 5 s on 4 vCPUs (AMD EPYC).", "r²SCAN single point, 7 runs: from 11 s (2 atoms, 6,912 k-points) to 47 s (8 atoms, 1,728 k-points) on 16 vCPUs (AMD EPYC), summing to 3.0 min.", "phonopy, phonon spectrum and thermal properties from given force constants (2 atoms): 1 s on 4 vCPUs (Intel Xeon).", "phonopy, phonon density of states from given force constants (2 atoms): 1 s on 4 vCPUs (Intel Xeon).", "phonopy, phonon dispersion from given force constants (2 atoms): 1 s on 4 vCPUs (Intel Xeon).", "Together these used 49 vCPU-minutes."]}}